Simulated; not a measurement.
{"formula": "CoO", "space_group": "P6_3mc", "property": "magnetic ordering temperature, exchange couplings and magnons", "method": {"name": "r²SCAN linear response, with a classical Monte Carlo", "program": "The DFT code and UppASD 6.0.2"}, "notes": ["These values belong to the calculated collinear order, which may well not be the real one, and another order would have others.", "The spins are turned slightly, with all the electrons free to relax, and the energy is mapped on E = −Σ J e·e over pairs of unit vectors, so a positive J favours parallel spins.", "The response leaves out the U with which the crystal was relaxed.", "The model leaves out anisotropy, which can hold a collinear order against a small gain.", "The Curie–Weiss temperature is much rougher than an ordering temperature, and can have the wrong sign where couplings compete.", "A coupling's neighbours are the number of such pairs that an atom of its first site has, on average.", "With the same couplings, quantum spins S would have mean-field and Curie–Weiss temperatures (S + 1)/S times as large as these classical ones.", "The remaining notes are on the crystal's structure and ground state.", "A non-collinear magnetic order, of which none was calculated, may be lower.", "In our tests on oxides, the gap in r²SCAN with a U missed measured ones by 0.5 eV on average, and was about as often too wide as too narrow.", "r²SCAN+U can choose the wrong magnetic order, or give one to a crystal that really has none."], "caution": "Some of these results are doubtful; see the notes after them.", "values": {"neel_temperature_K": null, "mean_field_temperature_K": null, "curie_weiss_temperature_K": -352, "model_keeps_the_order": false, "magnon_bandwidth_meV": null, "mean_spins_with_what_they_induce_μB": {"Co": 2.84}, "chief_couplings": [{"pair": "Co–Co", "distance_Å": 3.22, "neighbours": 2, "spins": "opposed", "J_meV": -4.0}, {"pair": "Co–Co", "distance_Å": 3.22, "neighbours": 2, "spins": "opposed", "J_meV": -2.9}, {"pair": "Co–Co", "distance_Å": 3.22, "neighbours": 2, "spins": "parallel", "J_meV": -1.7}, {"pair": "Co–Co", "distance_Å": 3.25, "neighbours": 2, "spins": "opposed", "J_meV": -15.4}, {"pair": "Co–Co", "distance_Å": 3.25, "neighbours": 4, "spins": "half opposed", "J_meV": -10.3}, {"pair": "Co–Co", "distance_Å": 4.57, "neighbours": 6, "spins": "33% opposed", "J_meV": -0.7}, {"pair": "Co–Co", "distance_Å": 5.61, "neighbours": 12, "spins": "33% opposed", "J_meV": {"from": -0.17, "to": 0.09}}]}, "measured": ["Measured on CoO (Fm-3m): Curie-Weiss temperature -330 K (fcc magnetic ion lattice).", "Measured on CoO (Fm-3m): Curie-Weiss temperature -320 K.", "Measured on CoO (MgO type, Fm-3m): Curie-Weiss temperature -330 K."], "structure": {"cell": {"a": 3.246, "c": 5.233}, "sites": [["Co", "2b", "1/3", "2/3", 0], ["O", "2b", "1/3", "2/3", 0.3799]], "relaxed_in": "r²SCAN+U (U = 2.3 eV on Co)", "starting_structure": "a calculated one from the Materials Project"}, "ground_state": {"method": "r²SCAN+U", "program": "dft", "energy_above_hull_meV_per_atom": 0, "magnetic_order": "antiferromagnetic"}, "notes_on_the_results": {"notes": ["In this calculation it is an insulator.", "All of one atom's couplings add up to: Co +42.0 meV. In such a sum each counts as positive where it favours this order. The model fades them out between 7 and 14 Å, and each sum is of the faded ones, though the chief couplings are given whole. Pairs that the crystal's symmetry relates have different couplings in this order, which no Heisenberg model on a rigid lattice would give. One cause may be that the order strains the cell, so that the pairs' lengths differ from those listed by up to 0.02 Å. The couplings are therefore averaged for all but the magnons, and then add up to: Co +28.1 meV. In the model, parallel spins lie 60 meV per spin above this order, with the structure held.", "Cooled in UppASD, the model ends in a spiral or canted state, 4.0 meV per spin below this order. That gain is 22.1% of the cooled state's energy. In that state the Co–Co pairs at 3.25 Å that are parallel in this order have a mean cosine of −0.43, and the Co–Co pairs at 3.25 Å that are opposed in this order have a mean cosine of −0.52.", "In a classical Monte Carlo (UppASD) the cooled state orders at 47 K, against 139 K in mean field. Since that state isn't the collinear order that was calculated, neither of its temperatures is given as a value. Couplings from small turns may not hold so far from the calculated order, so they suggest only that turning some spins would lower it.", "The response is on a k-mesh of 180 points, with a smearing of 0.05 eV.", "The remaining notes are on the crystal's structure and ground state.", "The lowest calculated mixture of competing phases rests on the fitted energy of Co, with which that metal's compounds are usually off by 0.1 eV for each of its atoms, and seldom by over 0.3. Alloys and other metal-rich compounds of Co are left out in r²SCAN+U, and one of them might lower the mixture."]}, "run_times": {"this_property": ["r²SCAN single point (16 atoms, 96 k-points, spin-polarised, light settings): 52 s on 4 vCPUs (AMD EPYC).", "r²SCAN single point with exchange couplings (16 atoms, 180 k-points, spin-polarised): 3.8 min on 16 vCPUs (Intel Xeon).", "UppASD, classical Heisenberg Monte Carlo temperature scan with the model's ground state and spin waves (8 spins and 1,976 couplings per cell, supercells of some thousands of spins): 4.9 min on 2 vCPUs (AMD EPYC).", "Together these used 74 vCPU-minutes."]}}